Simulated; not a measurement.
{"formula": "TeO2", "space_group": "Ima2", "property": "Seebeck coefficient against doping and temperature", "of": {"carriers": "electrons"}, "method": {"name": "Boltzmann equation at a constant relaxation time, on HSE06's bands with spin–orbit coupling, as our own script fitted them to its levels and r²SCAN's", "program": "The DFT code and BoltzTraP2 26.3.1", "known_error": "In our only tests with gaps over 1 eV in r²SCAN, on three oxides and TiCoSb, whose gaps reach 2.2 eV, it fell short of all 14 measured coefficients, typically by a third."}, "notes": ["BoltzTraP2 interpolated the bands from 423 k-points that symmetry leaves distinct, and misses further points near the edges by about 1 meV.", "Each mass is that of one parabolic band with as many electrons and the same conductivity or Seebeck coefficient.", "While one sign of carrier conducts, the coefficient depends on how the relaxation time changes with energy, and not on its length. The second set of values has scattering in proportion to the density of states, which in doped crystals missed measurements by more, nearly always falling short, and sometimes had the wrong sign.", "The highest power factor is sought among the dopings of 10¹⁷ to 10²¹ per cm³ that give the coefficient the carriers' own sign, and leave the Fermi level within 0.5 eV of the gap.", "Doping only moves the Fermi level in the static crystal's bands, which is crude at 10²¹ per cm³. Phonon drag and polarons are left out, and whether the crystal can be so doped or so heated isn't calculated.", "The remaining notes are on the crystal's structure and ground state.", "The gap in r²SCAN is typically 20 to 30% too narrow, by our tests.", "With spin–orbit coupling a gap in r²SCAN is usually too narrow, so it needn't be nearer the real one than the gap without."], "caution": "Some of these results are doubtful; see the notes after them.", "structure": {"cell": {"a": 6.885, "b": 13.096, "c": 4.502}, "sites": [["Te", "4b", 0.25, 0.127, 0], ["Te", "4b", 0.25, 0.6437, 0.2071], ["O", "4b", 0.25, 0.5146, 0.517], ["O", "4b", 0.25, 0.7048, 0.5908], ["O", "8c", 0.0556, 0.148, 0.7104]], "relaxed_in": "r²SCAN", "starting_structure": "a calculated one from the Alexandria database"}, "values": {"net_doping_per_cm3": [1e+18, 1e+19, 1e+20, 1e+21], "seebeck_coefficient_microvolt_per_K": {"300 K": [-579, -380, -184, -50], "600 K": [-650, -452, -256, -93], "900 K": [-700, -502, -305, -127]}, "seebeck_coefficient_with_scattering_by_density_of_states_microvolt_per_K": {"300 K": [-556, -359, -167, 0], "600 K": [-615, -417, -219, -28], "900 K": [-649, -451, -252, -59]}, "seebeck_coefficient_by_axis_microvolt_per_K": {"a": {"300 K": [-582, -383, -186, -46], "600 K": [-650, -452, -255, -87], "900 K": [-696, -498, -301, -121]}, "b": {"300 K": [-533, -335, -142, -54], "600 K": [-612, -414, -221, -115], "900 K": [-691, -493, -301, -165]}, "c": {"300 K": [-583, -384, -188, -68], "600 K": [-666, -468, -273, -117], "900 K": [-722, -524, -328, -150]}}, "conductivity_over_relaxation_time_1e18_per_ohm_m_s": {"300 K": [0.038, 0.38, 3.9, 36], "600 K": [0.038, 0.38, 3.7, 33], "900 K": [0.034, 0.34, 3.3, 28]}, "conductivity_over_relaxation_time_by_axis_1e18_per_ohm_m_s": {"a": {"300 K": [0.094, 0.94, 9.7, 89], "600 K": [0.093, 0.93, 9.3, 79], "900 K": [0.083, 0.83, 8.2, 68]}, "b": {"300 K": [0.0071, 0.07, 0.6, 2.6], "600 K": [0.0049, 0.049, 0.45, 2.9], "900 K": [0.0039, 0.039, 0.37, 3.0]}, "c": {"300 K": [0.014, 0.14, 1.5, 17], "600 K": [0.015, 0.15, 1.5, 16], "900 K": [0.015, 0.15, 1.5, 14]}}, "fermi_level_above_the_conduction_band_bottom_eV": {"300 K": [-0.11, -0.05, 0.02, 0.2], "600 K": [-0.27, -0.15, -0.03, 0.18], "900 K": [-0.46, -0.28, -0.09, 0.14]}, "conductivity_mass_in_electron_masses": {"300 K": [0.73, 0.73, 0.72, 0.78], "600 K": [0.75, 0.75, 0.75, 0.86], "900 K": [0.83, 0.83, 0.84, 0.99]}, "seebeck_mass_in_electron_masses": {"300 K": [1.9, 1.9, 1.8, 1.7], "600 K": [1.7, 1.7, 1.7, 1.6], "900 K": [1.6, 1.6, 1.6, 1.6]}, "highest_power_factor_over_relaxation_time_1e10_W_per_m_K2_s": {"300 K": 13, "600 K": 31, "900 K": 49}, "doping_at_that_power_factor_per_cm3": {"300 K": 1e+20, "600 K": 4e+20, "900 K": 6e+20}, "seebeck_coefficient_at_that_power_factor_microvolt_per_K": {"300 K": -165, "600 K": -147, "900 K": -162}, "gap_of_these_bands_eV": 3.77}, "ground_state": {"method": "r²SCAN", "program": "dft", "energy_above_hull_meV_per_atom": 35, "magnetic_order": "none"}, "notes_on_the_results": {"notes": ["The bands are r²SCAN's, corrected by a fit to HSE06's own levels at 41 k-points. Near the edges the fit misses a point that is left out of it by about 4 meV, on average.", "The bands have a gap of 3.77 eV, against a gap of 3.07 eV in r²SCAN with spin–orbit coupling.", "Within 0.3 eV of their bottom, the conduction bands have minima at the zone-boundary point k = (0.5, 0.5, 0.5) (2 valleys), at a point near k = (0.52, 0.01, 0.44) (4 valleys, in one spin–orbit branch, 0.15 eV higher), at a point near k = (0.21, 0, 0) (2 valleys, in one spin–orbit branch, 0.21 eV higher) and at Γ (one valley, in one spin–orbit branch, 0.27 eV higher). Here k is in the reciprocal axes of the conventional cell. Valleys with a barrier of under 15 meV between them count as one. Where the coupling parts the spins, a valley that is named for a point may lie beside it.", "The values without an axis are for grains of all orientations side by side. It can conduct under 5% as well along b as it does at best, so the coefficient there is of little use.", "The remaining notes are on the crystal's structure and ground state.", "The crystal lies 35 meV per atom above another structure of this formula, a measured one (COD 1520934) in space group P2_12_12_1.", "Another structure of this formula, a measured one (COD 1530871) in space group P4_32_12, lies 34 meV per atom below the crystal."]}, "run_times": {"this_property": ["r²SCAN+SOC single point with band energies, 10 runs (12 atoms, 48 k-points): from 6 s (bands at 4 k-points) to 34 s (bands at 93 k-points) on 16 vCPUs, summing to 2.7 min.", "Gaussian-process model of a hybrid's correction to the bands, 3 runs: 3 s each on 4 vCPUs (AMD EPYC), summing to 9 s.", "HSE06+SOC single point with band energies, 2 runs (12 atoms, 32 k-points, light settings): 92 s (bands at 18 k-points) and 1.9 min (bands at 12 k-points) on 16 vCPUs.", "BoltzTraP2, band interpolation and Boltzmann transport (12 atoms, 14 bands, 423 irreducible k-points): 25 s on 4 vCPUs (AMD EPYC).", "BoltzTraP2, band interpolation and search for valleys (12 atoms, 14 bands, 423 irreducible k-points): 16 s on 4 vCPUs (AMD EPYC).", "Together these used 1.7 vCPU-hours."]}}